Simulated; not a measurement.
{"property": "capture of carriers at a defect's level", "host": "Hf₀.₅Zr₀.₅O₂ in hafnia's polar orthorhombic form, with Hf and Zr in alternate (001) planes", "formula": "HfZrO4", "space_group": "Pc", "defect": "C on a site of O next to an interstitial H", "symbol": "C_O–H_i", "level": "(0/-1)", "lies_on": "site 4 of O's 4 kinds (2 Hf and 2 Zr at a mean 2.19 Å in the crystal)", "method": "Every value is calculated by DFT, and not measured, in our plane-wave PAW DFT code. Each is under its method's name: the screened hybrid HSE06; DD-r²SCAN, which is r²SCAN with a share of 1/ε∞ = 0.205 of unscreened exact exchange; the middle-range hybrid HISS; or plain r²SCAN, whose gap is too narrow. The cell has 144 sites, on r²SCAN's lattice, with one mean-value k-point and smooth cutoffs centred on 510 eV (HSE06 and HISS) and 540 eV (DD-r²SCAN and r²SCAN). Each charge's start came from a search of many sites, shapes and spins in r²SCAN and HSE06, on an earlier build. HSE06 relaxed those starts. To find two states that a downhill path joins, one charge's structure is then given the other charge and relaxed. Each method relaxed both states at those spins, and followed each along the line through the minima, with closed shells kept unpolarised. Lower electronic states were searched for at both minima's structures, and not at the other points. The points take a looser SCF tolerance than the default, which moved a test's energy by under 0.2 meV. Where the carrier leaves its orbital on the defect, the difference of the two curves is extended as a straight line. Levels have Kumagai and Oba's correction (Phys. Rev. B 89, 195205), and count from that method's own band edges. The ions beyond the cell are added, as a second vibration that a point charge displaces, to the relaxation energies, Huang–Rhys factors, light, barriers and cross-sections. Cross-sections follow Alkauskas, Yan and Van de Walle (Phys. Rev. B 90, 075202), on each method's anharmonic curves. All take HSE06's electron–phonon coupling with the bands within 26 meV of the edge, uncorrected for the cell's charge, and a point charge's Sommerfeld factor at HSE06's harmonic mean mass. That analysis is by our own code. There is no spin–orbit coupling, dispersion term, vibrational entropy or narrowing of the gap by vibrations.", "lab_check": {"result": "This kind missed most of the marks that were set before it was compared with measurements. Only its levels passed. The figures are HSE06's, mostly for Si, Ge and GaN, and no gate oxide or silicon nitride was checked.", "levels": "Passed in HSE06 and DD-r²SCAN, and missed in the other two. 55 of 57 were found, and missed by 0.13 eV on average (10% of the gap), and by up to 0.67. DD-r²SCAN's missed by 0.13, HISS's by 0.18 and r²SCAN's by 0.28. Differences within a host missed by 0.14 eV, which is 90% of their mean size, though those over 0.2 eV had the right sign in 93% of pairs. The only three in oxides (Ga₂O₃ and ZnO) were all about 0.4 eV too shallow (34 to 71% of their depth). HSE06's gaps of GaN and AlN are 8% too narrow, and the other hybrids' 5 to 16% too wide. Oxides' gaps may be further off.", "relaxation_energies": "Missed. 20 were too large by 0.17 eV on average (53% of the measured mean), as an offset and not a factor, and the other hybrids' were larger still. In GaN about 0.07 eV of that comes from how the measured ones are defined. Changes within a host were good to 28%, and those over 0.1 eV had the right sign in 96% of pairs. Ten phonon energies were 37% too low, largely as they leave out the ions beyond the cell.", "light": "Missed. All 16 energies were too low, by 0.45 eV on average (17%; DD-r²SCAN's missed by 12% and HISS's by 11%) and by up to 1.3 in ZnO, though changes over 0.2 eV within a host all had the right sign. Ten widths in GaN were within 11% on average, but their order was unreliable.", "cross_sections": "Missed badly. 30 of 44 got a value. The 16 that release under three times their relaxation energy were off by a median factor of 10, and by up to 10⁵. The other 14 were off by a median factor of about 6,000, and by up to 10¹⁰ or more, nearly all too low, as were all 7 at attractive centres.", "barriers": "Missed. The cross-sections' own had a value for only 11, which missed by 0.02 eV on average, or as much as their size. Of the 16 classical barriers on the curves, 8 were under 0.1 eV, and the rest were 0.12 to 2.3 eV. So a high barrier or a small cross-section here doesn't show that the real capture is slow."}, "known_error": "A random sample, of 69 levels of 25 defects, was repeated in HSE06 in a cell about twice as large, at one k-point. In gaps over 2 eV the levels moved by 0.3% of the gap on average, the relaxation energies by 1.5% of their mean and the barriers by 5% of theirs. In narrower gaps those were 1.3%, 7% and 27%, the last mostly in a few cases. Cross-sections typically moved under twofold, but at worst by over 10⁵ (in Ge). By the later, fuller set of those repeats, about one in nine distances between the minima, and one in seven Huang–Rhys factors, moved by 10% or more. Searching 26 crossings in all coordinates changed their barriers by about 20% of their mean, and lowered 5 by over 0.1 eV. In a small cell, VASP's HSE06 repeated 172 sums of the two relaxation energies to 0.3% of their mean in the wider gaps, and to 0.5% in the narrower. In one more it ended in another electronic state, and was 55% higher. A barrier that rests on an extended curve is rough. Searching 61 defects again, with three times the random moves, found a lower state at 7 of their 183 stable charges (4%).", "definitions": "Q is the mass-weighted distance along the straight line from the higher charge's minimum (x = 0) to the lower's (x = 1). A charge's relaxation energy is its energy at the other's structure above its own minimum. Its phonon energy is from the cell's curvature along Q about that minimum, and its Huang–Rhys factor counts the phonons in its relaxation. A barrier on the curves is the least classical energy at which the two states meet, with the carrier at its band's edge. Tunnelling or a crossing off the line can make a real activation energy far lower, and a repulsive centre's field adds to it. Marcus's is (released − λ)²/4λ, for the mean relaxation energy λ, where the two are within twofold. A capture is inverted if it releases more than the final charge's relaxation energy. Light's energies are vertical ones, between the level and that band's edge. They're given where they lie in the gap and both charges keep the carrier on the defect, and don't show that it glows. A width is at half height, for a Gaussian. It takes one vibration along the line for all those in the cell, and so is narrower than they would give wherever soft and stiff ones both take part. A cross-section is for direct capture by many phonons alone, into one final structure, and is the coefficient over √(3kT/m), with the density-of-states mass. It leaves out capture through excited or hydrogen-like states, other vibrations, Auger capture and light, so a real one can be far larger. The carrier is taken to be in its band, though many oxides trap holes by themselves. A host's atom between the sites, with an empty site beside it, has sometimes just swung aside by about 1 Å, with its bonds whole. A small v is a vacancy.", "notes_with_values_in_HSE06_unless_they_name_another_method": ["In this host HSE06 traps a hole with no defect, about 0.35 eV from its band's edge. So a defect binds one only by as much as its level is deeper than that.", "Some of these results are doubtful; see the notes after them."], "band_gap_eV": {"HSE06": 5.62, "DD-r²SCAN": 6.33, "HISS": 6.49, "r²SCAN": 4.47}, "level_above_valence_band_eV": {"HSE06": 2.47, "DD-r²SCAN": 2.91, "HISS": 3.13, "r²SCAN": 1.79}, "distance_between_the_minima_u½Å": {"HSE06": 2.72, "DD-r²SCAN": 2.71, "HISS": 2.72, "r²SCAN": 2.67}, "longest_move_of_an_atom_Å": {"HSE06": 0.21, "DD-r²SCAN": 0.21, "HISS": 0.23, "r²SCAN": 0.2}, "part_of_each_relaxation_energy_from_ions_beyond_the_cell_eV": 0.29, "states": [{"charge": 0, "net_spin_μB": 1, "structure_in_HSE06": "One C lies on a 4-fold site of O, with 1 H at 1.10 Å, 2 Zr at 2.26 to 2.29 Å, 2 Hf at 2.28 to 2.30 Å and 7 O at 2.45 to 2.84 Å. One H lies between the sites, with 1 C at 1.10 Å, 2 O at 1.86 to 2.18 Å and 1 Hf at 2.16 Å. Those two atoms are 1.10 Å apart. Only an atom's twelve nearest neighbours are counted, and others may be as near as the last.", "relaxation_energy_eV": {"HSE06": 1.03, "DD-r²SCAN": 1.05, "HISS": 1.11, "r²SCAN": 0.95}, "phonon_energy_meV": {"HSE06": 29, "DD-r²SCAN": 30, "HISS": 31, "r²SCAN": 28}, "Huang_Rhys_factor": {"HSE06": 29.0, "DD-r²SCAN": 29.0, "HISS": 30.0, "r²SCAN": 27.0}}, {"charge": -1, "net_spin_μB": 0, "structure_in_HSE06": "One C lies on a 4-fold site of O, with 1 H at 1.10 Å, 2 Hf at 2.19 to 2.20 Å, 2 Zr at 2.20 to 2.22 Å and 6 O at 2.61 to 2.83 Å. One H lies between the sites, with 1 C at 1.10 Å, 1 O at 1.88 Å and 1 Hf at 2.17 Å. Those two atoms are 1.10 Å apart.", "relaxation_energy_eV": {"HSE06": 1.1, "DD-r²SCAN": 1.11, "HISS": 1.17, "r²SCAN": 1.02}, "phonon_energy_meV": {"HSE06": 31, "DD-r²SCAN": 31, "HISS": 32, "r²SCAN": 30}, "Huang_Rhys_factor": {"HSE06": 30.0, "DD-r²SCAN": 30.0, "HISS": 31.0, "r²SCAN": 28.0}}], "electron_capture": {"reaction": "C_O–H_i(0) + e⁻ → C_O–H_i(-1)", "centre": "neutral", "energy_released_eV": {"HSE06": 3.15, "DD-r²SCAN": 3.42, "HISS": 3.37, "r²SCAN": 2.68}, "Marcus's_barrier_eV": {"HSE06": 1.03, "DD-r²SCAN": 1.26, "HISS": 1.09, "r²SCAN": 0.73}, "emitted_light_eV": {"HSE06": 2.05, "DD-r²SCAN": 2.31, "HISS": 2.2, "r²SCAN": 1.66}, "its_width_at_0_K_eV": {"HSE06": 0.52, "DD-r²SCAN": 0.52, "HISS": 0.53, "r²SCAN": 0.5}, "absorbed_light_that_frees_the_carrier_eV": {"HSE06": 4.18, "DD-r²SCAN": 4.47, "HISS": 4.48, "r²SCAN": 3.63}, "direct_multiphonon_cross_section_at_300_K_cm²": {"HSE06": 2.9e-24, "DD-r²SCAN": "under 1e-24", "HISS": "under 1e-24", "r²SCAN": 1.3e-21}, "in_HSE06": {"coupling_eV_per_u½Å": 0.015, "coupling_taken_at": "C_O–H_i(-1)", "Sommerfeld_factor_at_300_K": 1.0, "coefficient_at_300_K_cm³_per_s": 2.6e-17, "cross_section_cm²": {"150 K": "under 1e-24", "450 K": 8.6e-23}, "its_activation_energy_near_300_K_eV": 0.19}}, "hole_capture": {"reaction": "C_O–H_i(-1) + h⁺ → C_O–H_i(0)", "centre": "attractive", "energy_released_eV": {"HSE06": 2.47, "DD-r²SCAN": 2.91, "HISS": 3.13, "r²SCAN": 1.79}, "barrier_rests_on_an_extended_curve_in": "HSE06, DD-r²SCAN and HISS", "Marcus's_barrier_eV": {"HSE06": 0.46, "DD-r²SCAN": 0.77, "HISS": 0.87, "r²SCAN": 0.16}, "emitted_light_eV": {"HSE06": 1.44, "DD-r²SCAN": 1.86, "HISS": 2.02, "r²SCAN": 0.84}, "its_width_at_0_K_eV": {"HSE06": 0.49, "DD-r²SCAN": 0.5, "HISS": 0.51, "r²SCAN": 0.47}, "absorbed_light_that_frees_the_carrier_eV": {"HSE06": 3.57, "DD-r²SCAN": 4.02, "HISS": 4.29, "r²SCAN": 2.81}, "doubts_on_the_cross_section": "An attractive centre often captures much faster through its hydrogen-like states.", "direct_multiphonon_cross_section_at_300_K_cm²": {"HSE06": 6.4e-19, "DD-r²SCAN": 6.4e-22, "HISS": 6.7e-23, "r²SCAN": 1.5e-15}, "its_range_among_the_hybrids_in_decades": 4.0, "in_HSE06": {"coupling_eV_per_u½Å": 0.033, "coupling_taken_at": "C_O–H_i(0)", "Sommerfeld_factor_at_300_K": 9.0, "coefficient_at_300_K_cm³_per_s": 4.7e-12, "cross_section_cm²": {"150 K": 1.8e-19, "450 K": 3.2e-18}, "its_activation_energy_near_300_K_eV": 0.09}}, "agreement_between_methods": {"the_level_lies": {"in the gap's lower half": "HSE06, DD-r²SCAN, HISS and r²SCAN"}, "the_lower_barrier_on_the_curves_is": {"the hole's": "HSE06, DD-r²SCAN and r²SCAN", "the electron's": "HISS"}, "the_electron's_capture_is": {"inverted": "HSE06, DD-r²SCAN, HISS and r²SCAN"}, "the_hole's_capture_is": {"inverted": "HSE06, DD-r²SCAN, HISS and r²SCAN"}, "range_of_λ_among_the_hybrids_as_percent_of_its_mean": 7}, "atoms_in_HSE06": {"orbital_that_takes_the_carrier": "By Löwdin's projections at x = 0.5 and one k-point, which can make like atoms differ, it has 53% on C1 (mostly p), 11% on Zr2 (mostly d), 8% on Hf1 (mostly d) and 6% on O3 (mostly p), and 1% on the half of the atoms that is furthest from the defect.", "bonds_and_near_distances_that_change_most_Å_from_0_to_-1": ["Zr2–H1 2.604 → 2.337", "Hf1–C1 2.297 → 2.188", "Zr2–C1 2.291 → 2.195", "Hf1–O9 2.070 → 2.159", "Hf2–C1 2.276 → 2.197", "Zr1–O8 2.093 → 2.150"], "columns": "atom | place at x = 0, in Å from the defect's middle | move to x = 1, in Å | moments at x = 0 and 1, in μB | Bader charges likewise", "nearest_atoms": ["H1 | 0.26 -0.43 0.23 | 0.11 0.16 0.09 | 0.03 0.00 | 0.08 0.03", "C1 | -0.26 0.43 -0.23 | 0.04 0.03 -0.04 | 0.51 0.00 | -1.23 -1.57", "O1 | 1.76 -1.52 0.18 | 0.00 -0.01 -0.01 | 0.00 0.00 | -1.37 -1.37", "Hf1 | 1.29 -0.47 -1.67 | -0.09 0.04 -0.01 | 0.09 0.00 | 2.70 2.67", "O2 | -0.97 -2.23 0.29 | 0.01 0.00 0.00 | 0.01 0.00 | -1.37 -1.37", "Zr1 | -1.94 -0.49 0.97 | 0.09 0.06 -0.02 | 0.03 0.00 | 2.65 2.63", "Hf2 | -1.44 1.87 -1.54 | 0.05 -0.05 0.01 | 0.01 0.00 | 2.74 2.72", "Zr2 | 0.91 1.98 0.98 | -0.08 -0.05 -0.01 | 0.09 0.00 | 2.66 2.60", "O3 | -0.42 0.53 2.21 | -0.01 0.00 0.12 | 0.09 0.00 | -1.37 -1.39", "O4 | -0.37 0.52 -2.82 | 0.00 0.02 -0.10 | 0.05 0.00 | -1.38 -1.39", "O5 | -0.91 2.91 0.22 | 0.00 0.06 -0.03 | 0.02 0.00 | -1.36 -1.36", "O6 | 2.49 0.87 -0.34 | 0.01 -0.01 0.00 | 0.00 0.00 | -1.39 -1.38", "O7 | -2.94 0.94 -0.31 | 0.02 0.01 -0.01 | 0.00 0.00 | -1.38 -1.39", "O8 | -3.61 -1.48 0.20 | 0.04 0.01 0.00 | 0.00 0.00 | -1.37 -1.37", "O9 | 2.96 -1.48 -2.35 | 0.00 0.00 -0.01 | 0.01 0.00 | -1.37 -1.38"]}, "curves_in_HSE06": {"columns": "x | Q in u½Å | the cell's energy in eV above its own minimum, of C_O–H_i(0) | of C_O–H_i(-1). Brackets mark a point that the curve leaves out, as one charge's electrons are changing their state there or before it, and a dash one that wasn't obtained.", "points": ["-1.83 | -4.98 | 2.600 | (5.873)", "-1.35 | -3.67 | 1.403 | 4.199", "-0.89 | -2.42 | 0.604 | 2.781", "-0.43 | -1.18 | 0.142 | 1.635", "0.00 | 0.00 | 0.000 | 0.813", "0.25 | 0.68 | 0.047 | 0.463", "0.50 | 1.36 | 0.186 | 0.208", "0.75 | 2.04 | 0.418 | 0.053", "1.00 | 2.72 | 0.741 | 0.000", "1.41 | 3.84 | 1.461 | 0.147", "1.82 | 4.96 | (2.410) | 0.611", "2.23 | 6.07 | – | 1.413", "2.64 | 7.21 | – | 2.615"]}, "host_crystal": {"primitive_cell_Å": ["0.0000 5.0511 0.0000", "-0.0077 0.0000 5.0781", "5.2654 0.0000 -0.0080"], "supercell_matrix": [[-2, 1, -1], [1, -2, -1], [-1, -2, 1]], "nearest_image_Å": 12.5, "means_over_directions_in_r²SCAN": {"optical_permittivity": 4.88, "static_permittivity": 23.6, "mean_longitudinal_optical_phonon_meV": 83}, "masses_of_one_band_and_valley_in_HSE06": {"electron": {"density_of_states": 1.8, "harmonic_mean": 1.8}, "hole": {"density_of_states": 2.5, "harmonic_mean": 1.7}}}, "notes_on_the_results": {"notes_with_values_in_HSE06_unless_they_name_another_method": ["This C_O–H_i(0) lies 0.12 eV above the lowest that was found at that charge, which lies on site 2 of O's 4 kinds (2 Hf and 1 Zr at a mean 2.11 Å in the crystal). The level between the two charges' lowest states, which needs a change of site, is at 2.58 eV from the valence band's edge.", "C_O–H_i(0) is never the lowest charge (a negative U), by at least 0.35 eV: +1 and -1 are equal at 2.94 eV from the valence band's edge, though their lowest states and its own aren't all on one kind of site."]}, "run_times": ["HSE06 relaxation and search for lower electronic states in our DFT code, 4 runs (145 atoms): 28 to 38 s each on one H100.", "HSE06 in our DFT code: both charges' relaxations, the points of both curves, and the searches for lower electronic states (145 atoms): 227 s on one H100.", "HSE06 relaxation of the perfect supercell, and band edges in the primitive cell, in our DFT code (144 atoms): 24 s on one H200.", "HSE06 electron–phonon couplings with the band edges in our DFT code (145 atoms): 149 s on one H100.", "DD-r²SCAN in our DFT code: both charges' relaxations, the points of both curves, and the searches for lower electronic states (145 atoms): 282 s on one H100.", "DD-r²SCAN relaxation of the perfect supercell, and band edges in the primitive cell, in our DFT code (144 atoms): 24 s on one H200.", "HISS in our DFT code: both charges' relaxations, the points of both curves, and the searches for lower electronic states (145 atoms): 384 s on one H100.", "HISS relaxation of the perfect supercell, and band edges in the primitive cell, in our DFT code (144 atoms): 34 s on one H200.", "r²SCAN in our DFT code: both charges' relaxations, the points of both curves, and the searches for lower electronic states (145 atoms): 1,035 s on 32 vCPUs (AMD EPYC 9755).", "r²SCAN relaxation of the perfect supercell, and band edges in the primitive cell, in our DFT code (144 atoms): 17 s on 32 vCPUs (AMD EPYC)."]}